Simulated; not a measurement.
{"formula": "Ba3In2O5F2", "space_group": "I4/mmm", "property": "lattice thermal conductivity", "of": {"temperature_K": 300}, "method": {"name": "harmonic phonons by finite displacements in r²SCAN", "program": "Our DFT code for the forces and phonopy 4.13 for the interpolation, with our own scripts for the force constants and sums", "known_error": "In our tests of r²SCAN, 11 of 136 crystals with a measured structure had an imaginary mode, and in 7 crystals whose lowest mode was at 20i to 73i cm⁻¹, VASP's lay within 9 cm⁻¹ of it."}, "notes": ["Wavevectors q are in the reciprocal axes of the conventional cell.", "The remaining notes are on the crystal's structure and ground state.", "The gap of an oxide of Zn, Cd, In or tetravalent Sn in r²SCAN is often half the real one."], "caution": "Some of these results are doubtful; see the notes after them.", "values": {"conductivity_W_per_m_K": null}, "structure": {"cell": {"a": 4.2, "c": 22.729}, "sites": [["Ba", "2a", 0, 0, 0], ["Ba", "4e", 0, 0, 0.1765], ["In", "4e", 0, 0, 0.4082], ["O", "2b", 0, 0, 0.5], ["O", "8g", 0, 0.5, 0.1039], ["F", "4e", 0, 0, 0.296]], "relaxed_in": "r²SCAN", "starting_structure": "a calculated one from the Materials Project"}, "ground_state": {"method": "r²SCAN", "program": "our DFT code", "energy_above_hull_meV_per_atom": 10, "magnetic_order": "none"}, "notes_on_the_results": {"notes": ["No conductivity was calculated, since the Boltzmann equation needs every phonon to be real.", "There are imaginary modes at 1 of the 4 wavevectors that were calculated. The lowest calculated mode is 53i cm⁻¹ at q = (1/2, 1/2, 0). It has 59% of its kinetic energy on O, 24% on F and 12% on Ba. O moves furthest. So the crystal would distort at 0 K, unless zero-point motion prevents it. Heat can make such a structure stable, which harmonic phonons can't show."]}, "run_times": {"this_property": ["Our DFT code, r²SCAN single point (12 atoms, 200 k-points): 12 s on 4 vCPUs (AMD EPYC).", "Our DFT code, r²SCAN single point, 37 runs: from 11 s (12 atoms, 200 k-points) to 33 s (24 atoms, 100 k-points) on 16 vCPUs (AMD EPYC), summing to 14 min.", "Our DFT code, r²SCAN DFPT permittivity and Born charges with their ground state (12 atoms, 49 k-points, further k-points of its own for the field's response): 26 s on 4 vCPUs (AMD EPYC).", "phonopy, phonon spectrum and thermal properties from given force constants (12 atoms): 6 s on 4 vCPUs (Intel Xeon).", "phonopy, phonon density of states from given force constants (12 atoms): 3 s on 4 vCPUs (Intel Xeon).", "Together these used 3.7 vCPU-hours."]}}